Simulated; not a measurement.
{"formula": "Fe(SO4)2", "space_group": "R3", "property": "relaxed structure and formation energy", "method": {"name": "r²SCAN+U (U = 2.5 eV on Fe)", "program": "dft", "known_error": "On oxides and halides with a U in our tests, it missed measured formation enthalpies by 0.03 eV per atom and volumes by 1% on average. Its competing phases and elements may have used any of our builds. Put on one zero, their energies agreed within 0.13 meV per atom in nine of ten, but about one magnetic run in fifty ended in another state."}, "notes": ["A learned potential took the relaxation's first steps, and DFT finished it. No distortion of lower symmetry was looked for, except any that an order of spins or orbitals brings, so the crystal may be unstable against one.", "The hull is built from a list of measured and predicted phases of these elements, in the same method. Most of those were relaxed by a learned potential and then loosely by DFT, which in a few left the potential's cell as it was.", "The energies of the metals with a U, and of O₂, F₂ and Cl₂, each have a shift that is fitted to measured formation enthalpies.", "A label such as Fe1 counts that element's sites, in the structure's order.", "The formation energy is relative to Fe's fitted energy, orthorhombic S₈ and O₂'s fitted energy.", "In our tests on oxides, the gap in r²SCAN with a U missed measured ones by 0.5 eV on average, and was about as often too wide as too narrow.", "r²SCAN+U can choose the wrong magnetic order, or give one to a crystal that really has none."], "caution": "Some of these results are doubtful; see the notes after them.", "values": {"formation_energy_eV_per_atom": -1.359, "energy_above_hull_meV_per_atom": 104, "band_gap_eV": 0.25, "gap_is_direct": false, "least_direct_gap_eV": 0.28, "density_g_per_cm3": 2.76, "volume_Å3_per_atom": 13.57, "magnetic_order": "ferrimagnetic", "kind_of_order_is_decided_in_this_method": true, "net_moment_μB_per_formula_unit": 2.67, "dimensions_of_bonding": 3, "is_polar": true, "nearest_neighbours_Å": {"S–O": 1.45, "Fe–O": 1.99}, "neighbours": {"Fe1, Fe2 and Fe3": "6 O at 1.99 to 2.01 Å [FeO₆ octahedron, angles 87 to 93°]", "S1 and S2": "4 O at 1.45 to 1.49 Å", "O1, O2, O3, O4, O6 and O8": "1 S at 1.47 to 1.49 Å and 1 Fe at 1.99 to 2.01 Å (S–O–Fe 140 to 157°)", "O5 and O7": "1 S at 1.45 Å"}, "lowest_mixture_of_other_formulas": [{"formula": "Fe2(SO4)3", "space_group": "R-3", "share_of_atoms": 0.773, "formation_energy_eV_per_atom": -1.604, "structure_is_from": "the Materials Project"}, {"formula": "SO3", "space_group": "P2_1/c", "share_of_atoms": 0.182, "formation_energy_eV_per_atom": -1.228, "structure_is_from": "the Materials Project"}, {"formula": "O2", "share_of_atoms": 0.045}], "energy_above_that_mixture_meV_per_atom": 104}, "structure": {"cell": {"a": 8.443, "c": 21.759}, "sites": [["Fe", "3a", 0, 0, 0], ["Fe", "3a", 0, 0, 0.2148], ["Fe", "3a", 0, 0, 0.4979], ["S", "9b", 0.0019, 0.7108, 0.6066], ["S", "9b", 0.0079, 0.2884, 0.1042], ["O", "9b", 0.0212, 0.2016, 0.1616], ["O", "9b", 0.0001, 0.8046, 0.5497], ["O", "9b", 0.0213, 0.201, 0.443], ["O", "9b", 0.0721, 0.2232, 0.0514], ["O", "9b", 0.0871, 0.5154, 0.428], ["O", "9b", 0.1554, 0.6988, 0.9323], ["O", "9b", 0.1581, 0.715, 0.3274], ["O", "9b", 0.1918, 0.7446, 0.6138]], "relaxed_in": "r²SCAN+U (U = 2.5 eV on Fe)", "before_relaxation": {"source": "a calculated one from the Materials Project", "space_group": "R3", "cell": {"a": 8.449, "c": 22.573}, "sites": [["Fe", "3a", 0, 0, 0], ["Fe", "3a", 0, 0, 0.2076], ["Fe", "3a", 0, 0, 0.4949], ["S", "9b", 0.0003, 0.7107, 0.6014], ["S", "9b", 0.0062, 0.2891, 0.1009], ["O", "9b", 0.013, 0.2013, 0.1581], ["O", "9b", 0.0151, 0.808, 0.5448], ["O", "9b", 0.0223, 0.2005, 0.4408], ["O", "9b", 0.0805, 0.2245, 0.0519], ["O", "9b", 0.0901, 0.5141, 0.422], ["O", "9b", 0.1572, 0.7028, 0.9249], ["O", "9b", 0.1754, 0.7393, 0.3165], ["O", "9b", 0.1881, 0.7448, 0.6153]]}}, "notes_on_the_results": {"notes": ["Through its 6 O, each Fe shares corners with 6 S. Through its 4 O, each S shares corners with 3 Fe.", "No other structure of this formula was found to lie lower.", "Occupations of the d shells' natural orbitals, out of 1 for each spin, with U = 2.5 eV on Fe: Fe1, majority 0.99 × 5 and minority 0.21 × 2, 0.11, 0.09 × 2; Fe2, majority 0.99 × 5 and minority 0.20 × 2, 0.11 × 3; Fe3, majority 0.99 × 5 and minority 0.20 × 2, 0.10 × 3.", "The electrons with a U may settle in several states, and this is the lowest that a search found in this cell.", "The band gap is indirect, from a point near k = (0.29, 0.35, 0.28) to Γ. Both edges of the gap belong to the minority spin. The least direct gap within one spin lies at a point near k = (0.26, 0.31, 0.07). Here k is in the reciprocal axes of the conventional cell."]}, "run_times": {"relaxation_and_ground_state": ["The learned potential PET-OMat, first guess at the structure, which DFT may not use (33 atoms): 13 s on 4 vCPUs (AMD EPYC).", "r²SCAN+U single point, 25 runs: from 8 s (33 atoms, 50 k-points, light settings) to 1.8 min (66 atoms, 32 k-points, spin-polarised, light settings) on 16 vCPUs, summing to 13 min.", "r²SCAN+U single point, 2 runs (33 atoms, 16 k-points, spin-polarised, light settings): 35 to 37 s each on 4 vCPUs (Intel Xeon).", "r²SCAN+U search for the lowest filling of the orbitals, 2 runs (33 atoms, 9 k-points, spin-polarised, light settings): 37 s to 3.8 min each on 4 vCPUs (Intel Xeon).", "r²SCAN+U relaxation, 2 runs (spin-polarised): 33 s (66 atoms, 25 k-points, 7 steps) and 77 s (33 atoms, 98 k-points, 11 steps) on 16 vCPUs (AMD EPYC).", "r²SCAN+U single point with band energies, 2 runs (33 atoms, 98 k-points, spin-polarised): 43 s (bands at 71 k-points) and 75 s (bands at 59 k-points) on 16 vCPUs.", "Together these used 4.9 vCPU-hours."]}}